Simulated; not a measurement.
{"formula": "Na5ErMo4O16", "space_group": "I4_1/a", "property": "dielectric response", "method": {"name": "r²SCAN perturbation theory, at 0 K", "program": "our DFT code", "known_error": "In our tests against measurements, in r²SCAN, electronic permittivities under 5, in transition metals' compounds, were typically 10% off (4 crystals), and static ones under 20 were 4% off (85, mostly measured at room temperature); in oxides with 4f in the core, three electronic ones were within 7% and four static ones under 30 were 1 to 22% off."}, "notes": ["The indices and the reflectance, at normal incidence, hold well below the gap and above the vibrations, and the polarisability is by Clausius and Mossotti's relation. A single permittivity is a mean over directions, and the single index and the reflectance follow from the mean electronic permittivity. The principal indices are listed lowest first, and the birefringence is their spread.", "Tensors have x along a and y in the plane of a and b, and a Born tensor is that of the atom at its site's listed position, with a row for each direction of the field. An element's sites are numbered in the structure's order.", "The listed frequencies are harmonic, at Γ and transverse, with each degenerate set given once. Stability away from Γ wasn't calculated.", "The remaining notes are on the crystal's structure and ground state.", "Er is calculated as trivalent, with its 4f electrons held in the core, so their moment and levels are left out. Its PAW file is pslibrary's, regenerated with an added f projector that was set by agreement with VASP.", "The gap in r²SCAN is usually too narrow, but the 4f levels that are left out, above all Pr's and Tb's, can really lie inside a wide gap, and make the real one narrower still."], "values": {"static_permittivity": 7.71, "electronic_permittivity": 3.14, "ionic_permittivity": 4.56, "refractive_index": 1.77, "principal_refractive_indices": [1.767, 1.767, 1.783], "birefringence": 0.016, "reflectance_below_the_gap": 0.078, "electronic_polarisability_Å3_per_formula_unit": 36.1, "static_permittivity_tensor": [[8.1, 0, 0], [0, 8.1, 0], [0, 0, 6.92]], "electronic_permittivity_tensor": [[3.12, 0, 0], [0, 3.12, 0], [0, 0, 3.18]], "born_charges_e": [{"site": "Na1", "mean": 1.21, "tensor": [[1.06, -0.12, 0], [0.12, 1.06, 0], [0, 0, 1.51]]}, {"site": "Na2", "mean": 1.2, "tensor": [[1.36, 0.03, 0.06], [-0.12, 1.14, -0.09], [0.16, -0.13, 1.1]]}, {"site": "Er", "mean": 4.43, "tensor": [[4.58, 0.26, 0], [-0.26, 4.58, 0], [0, 0, 4.15]]}, {"site": "Mo", "mean": 4.06, "tensor": [[3.61, -0.16, -0.35], [0.24, 4.27, 0.24], [0.1, 0.71, 4.31]]}, {"site": "O1", "mean": -1.5, "tensor": [[-1.97, 0.41, 0.84], [0.37, -0.98, -0.28], [1.0, -0.14, -1.54]]}, {"site": "O2", "mean": -1.85, "tensor": [[-2.31, 0.09, -1.37], [0.02, -1.08, 0.11], [-1.33, 0.1, -2.17]]}, {"site": "O3", "mean": -1.85, "tensor": [[-0.97, -0.41, -0.37], [-0.46, -3.1, -0.6], [-0.11, -0.51, -1.46]]}, {"site": "O4", "mean": -1.48, "tensor": [[-0.81, 0, -0.22], [-0.02, -1.98, -1.03], [-0.11, -1.07, -1.65]]}], "infrared_active_frequencies_cm-1": [88, 97, 99, 118, 121, 124, 131, 139, 157, 170, 174, 185, 191, 195, 196, 204, 216, 236, 241, 253, 291, 298, 323, 339, 360, 364, 385, 394, 402, 404, 768, 793, 803, 834, 849, 896, 928, 929], "permittivity_that_each_adds": [0.08, 0.15, 0.0, 0.14, 0.0, 0.0, 0.04, 0.07, 1.15, 0.18, 0.03, 0.04, 0.14, 0.61, 0.15, 0.01, 0.12, 0.24, 0.08, 0.07, 0.05, 0.04, 0.18, 0.04, 0.0, 0.01, 0.0, 0.0, 0.05, 0.02, 0.37, 0.27, 0.0, 0.14, 0.04, 0.0, 0.01, 0.02], "other_optical_frequencies_cm-1": [68, 74, 76, 81, 84, 87, 98, 111, 114, 115, 118, 122, 129, 141, 147, 152, 157, 161, 165, 168, 176, 177, 181, 191, 192, 194, 194, 200, 203, 206, 209, 224, 225, 241, 244, 246, 247, 250, 253, 254, 277, 313, 333, 339, 341, 343, 349, 357, 360, 372, 372, 378, 382, 385, 400, 402, 403, 413, 415, 426, 752, 771, 778, 803, 813, 833, 846, 849, 869, 877, 882, 903, 925, 934, 934, 936], "highest_polar_longitudinal_frequency_cm-1": 950}, "structure": {"origin_choice": 2, "cell": {"a": 11.342, "c": 11.294}, "sites": [["Na", "4a", 0, 0.25, 0.125], ["Na", "16f", 0.12, 0.0455, 0.8444], ["Er", "4b", 0, 0.25, 0.625], ["Mo", "16f", 0.0927, 0.0678, 0.364], ["O", "16f", 0.0309, 0.3977, 0.2755], ["O", "16f", 0.061, 0.3621, 0.7875], ["O", "16f", 0.0817, 0.428, 0.5607], ["O", "16f", 0.1802, 0.4654, 0.9791]], "relaxed_in": "r²SCAN", "starting_structure": "a calculated one from the Materials Project"}, "ground_state": {"method": "r²SCAN", "program": "our DFT code", "energy_above_hull_meV_per_atom": 0, "magnetic_order_without_4f_moments": "none"}, "notes_on_the_results": {"notes": ["Of the 4.56 that the ions add to the mean permittivity, 1.15 comes from the vibration at 157 cm⁻¹ (kinetic energy 43% O, 26% Er and 23% Na), 0.61 from that at 195 cm⁻¹ (51% Na and 39% O) and 0.37 from that at 768 cm⁻¹ (78% O and 22% Mo). The lowest vibration that adds 0.1 or more is at 97 cm⁻¹ (37% O, 25% Mo, 24% Na and 13% Er), and adds 0.15. The polar vibrations' mean frequency, weighted by what each adds and taken over inverse squares, is 189 cm⁻¹. That leaves out those under 97 cm⁻¹, which together add only 0.08.", "The lowest optical vibration's kinetic energy is 34% Mo, 32% O and 29% Er, and the highest one's 91% O.", "The structure's symmetry forbids piezoelectricity."]}, "run_times": {"this_property": ["Our DFT code, r²SCAN DFPT Γ-point phonons, permittivity and Born charges with their ground state (52 atoms, 16 k-points): 24 min on 16 vCPUs (AMD EPYC)."]}}